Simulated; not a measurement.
{"formula": "MoMnCo4", "space_group": "F-43m", "property": "Bader charges", "method": {"name": "r²SCAN, with Bader's analysis of the density", "program": "our DFT code", "known_error": "In our tests on over 100 crystals, our DFT code's and VASP's mean charges of an element differed by 0.01 e in the median, and by about 0.3 e at most, in perchlorates, where our DFT code's match a calculation with all the electrons."}, "notes": ["A Bader charge is not an oxidation state: in a salt it's usually smaller, and in an alloy it also counts how the atoms share the space.", "Our own script averages the atoms' charges, and gives any maximum of the density on a bond between two like atoms of a non-metal or metalloid to those atoms.", "Electrons between the atoms, as in an electride, count as an atom's unless the density has a maximum there.", "The remaining notes are on the crystal's structure and ground state.", "r²SCAN puts the magnetic metals Cr, Fe and Co too low in energy beside many of their compounds, so one that has been made can seem unstable, most of all where that element is among its competing phases.", "r²SCAN can give a metal moments that are too large, or that the real one lacks, and can choose the wrong order."], "values": {"mean_charges_e": {"Mo": 0.53, "Mn": 0.57, "Co": -0.27}, "mean_basin_volumes_Å3": {"Mo": 15.1, "Mn": 11.3, "Co": 11.5}}, "structure": {"cell": {"a": 6.613}, "sites": [["Mo", "4a", 0, 0, 0], ["Mn", "4c", 0.25, 0.25, 0.25], ["Co", "16e", 0.6239, 0.6239, 0.6239]], "relaxed_in": "r²SCAN", "starting_structure": "a calculated one from the Alexandria database"}, "ground_state": {"method": "r²SCAN", "program": "our DFT code", "energy_above_hull_meV_per_atom": 130, "magnetic_order": "ferrimagnetic"}, "run_times": {"this_property": ["Our DFT code, r²SCAN single point with Bader charges (6 atoms, 11×11×11 k-mesh, spin-polarised): 29 s on 4 vCPUs (AMD EPYC)."]}}